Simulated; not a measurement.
{"material": "amorphous W₄₁N₃₃Al₁₃Ir₁₃", "nominal_atomic_percent": {"Al": 13.0, "Ir": 13.0, "N": 33.0, "W": 41.0}, "how_its_cells_were_made": "The learned potential PET-MAD-S 1.6 cooled 6 melts of about 100 atoms (starting temperature 4000 to 4400 K) at 87 to 97 K/ps, with its pressure corrected to DFT's, to 45% of their starting temperature, and then to 300 K in a few ps. VASP, in r²SCAN at one k-point, without spin, then relaxed each glass's atoms and volume at 0 K. Springs keep nitrogen atoms from pairing while a cell is hot, so a real melt might lose that nitrogen as gas. So fast a quench leaves more disorder than a real glass has, and the composition may really crystallise or unmix.", "cell": "Number 5 of 5. One cell's values scatter about the glass's.", "atoms_in_the_cell": {"Al": 13, "Ir": 13, "N": 34, "W": 42}, "structure": {"method": "A learned potential's quench, relaxed in r²SCAN by VASP.", "cubic_cell_side_angstrom": 11.064, "positions_angstrom": {"Al": [[10.43, 9.33, 8.96], [7.61, 3.32, 0.6], [7.51, 10.04, 8.68], [5.29, 9.54, 2.31], [2.65, 8.93, 4.03], [7.66, 7.97, 0.07], [2.22, 7.06, 8.56], [1.66, 3.68, 1.94], [0.53, 4.74, 8.76], [10.66, 3.0, 10.87], [10.63, 3.13, 3.35], [6.22, 1.17, 9.02], [7.02, 0.61, 0.64]], "Ir": [[1.41, 8.31, 10.74], [1.03, 2.47, 9.0], [5.51, 6.82, 1.66], [5.23, 2.63, 10.65], [3.85, 6.97, 10.49], [0.11, 1.44, 1.66], [5.35, 10.59, 7.34], [0.72, 10.53, 4.68], [5.55, 3.52, 8.08], [10.52, 4.8, 1.45], [8.08, 5.79, 1.05], [1.74, 3.42, 4.42], [3.84, 8.45, 6.43]], "N": [[8.67, 9.33, 4.78], [1.05, 8.04, 2.89], [8.86, 2.68, 10.36], [3.49, 4.14, 5.17], [5.35, 0.13, 1.46], [3.93, 0.83, 3.92], [9.36, 6.6, 5.43], [7.36, 4.61, 4.67], [9.4, 8.82, 2.52], [6.03, 6.44, 8.75], [9.54, 8.34, 10.94], [4.27, 9.11, 10.21], [6.01, 8.98, 3.94], [10.27, 1.53, 6.9], [3.38, 9.24, 2.24], [3.12, 1.67, 6.7], [6.25, 2.46, 5.25], [7.29, 2.77, 2.36], [4.75, 3.65, 2.65], [9.87, 7.67, 8.34], [9.58, 3.43, 4.89], [0.9, 10.12, 8.09], [0.83, 7.09, 5.26], [6.71, 8.63, 1.49], [10.23, 11.01, 10.07], [0.9, 4.95, 6.91], [7.43, 7.94, 6.93], [9.35, 5.19, 8.56], [8.69, 0.23, 1.57], [7.59, 0.33, 9.92], [8.41, 0.87, 4.64], [9.16, 10.31, 7.92], [7.21, 8.46, 9.47], [7.61, 2.19, 7.78]], "W": [[6.11, 5.21, 10.37], [1.25, 0.78, 7.01], [3.98, 4.6, 0.87], [3.58, 1.41, 8.71], [3.37, 10.45, 0.39], [2.03, 1.25, 3.28], [1.21, 0.06, 10.16], [10.18, 6.55, 10.06], [3.68, 5.3, 3.43], [1.2, 9.94, 1.86], [5.08, 7.24, 4.58], [3.46, 0.1, 5.62], [6.84, 9.23, 5.74], [10.32, 8.14, 4.32], [9.09, 5.54, 3.7], [10.98, 3.27, 6.24], [2.92, 9.84, 8.69], [2.53, 6.0, 5.8], [2.64, 3.59, 7.03], [9.51, 10.98, 6.14], [8.07, 3.77, 8.91], [3.31, 4.27, 9.43], [7.68, 7.95, 3.18], [9.44, 10.66, 3.36], [7.99, 6.72, 8.42], [10.57, 7.47, 1.54], [0.94, 5.99, 3.4], [4.36, 1.78, 2.1], [9.96, 10.09, 0.67], [5.31, 8.33, 8.78], [5.4, 4.33, 5.6], [7.87, 2.75, 4.13], [2.64, 2.17, 0.07], [6.36, 4.83, 2.86], [1.31, 8.84, 6.54], [1.51, 5.59, 11.06], [7.03, 1.09, 6.3], [9.34, 1.27, 8.86], [4.54, 5.86, 7.61], [2.81, 7.21, 1.83], [7.21, 6.39, 5.62], [10.72, 6.62, 6.89]]}}, "density": {"method": "The volume that VASP's r²SCAN gave after the learned potential's quench.", "known_error": "Against 31 measured amorphous metals it was 3% high on average, and its root-mean-square error in a change was 9%.", "g_per_cm3": 13.5}, "resistivity": {"method": "Calculated by the Kubo–Greenwood formula, in r²SCAN without spin, by our plane-wave PAW DFT code, at 500 eV on a shifted 3×3×3 mesh. The formula's delta function is broadened to a half-width of 0.1 eV at 1/e of its height. The conductivity is averaged over the axes. The structure is VASP's relaxed one, with no thermal motion, so the temperature enters only by the Fermi function. Spin–orbit coupling, localisation beyond the cell, and a real sample's impurities, voids and surfaces are left out.", "known_error": "It narrowly missed our bar on 93 measured amorphous metals with under 40% of Mn, Fe and Co. It was about 10% low on average, and the root-mean-square error of the logarithm was 26% (32% among films), against 53% for one constant. By a split made afterwards, the 71 that are based on transition metals give 21% against 28%, with 83% of clearly different pairs in the right order, where our bar is 85%. All ten that measure over 300 µΩ cm came out at 0.4 to 0.7 of that. Only one of the 93 held nitrogen, and none was a boride or phosphide of an early transition metal.", "cautions": ["Some of these results are doubtful; see the notes after them."], "at_300_k_microohm_cm": 331.0, "at_other_broadenings_microohm_cm": {"0.05 eV": 365.0, "0.2 eV": 297.0, "0.4 eV": 259.0}, "notes_on_the_results": {"cautions": ["In this cell, the program found no broadening at which the conductivity is level at 300 K.", "The ten checked alloys that were calculated at over 200 µΩ cm came out at 0.5 to 1.4 of their measured values, and mostly too low."]}}, "density_of_states": {"method": "Our sums over the same levels, in r²SCAN without spin, by our plane-wave PAW DFT code, each broadened by exp(−x²/s²) with s = 0.15 eV, and counting both spins.", "known_error": "It wasn't checked against measurements. A measured Sommerfeld coefficient is larger than the bare one, by the electrons' coupling to vibrations and spins.", "at_the_fermi_level_per_ev_and_atom": 0.37}, "run_times": ["r²SCAN ground state and Kubo–Greenwood sums in our DFT code (102 atoms): 172 s on 16 vCPUs (AMD EPYC)."]}